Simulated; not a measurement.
{"formula": "Fe3OF5", "space_group": "Pmn2_1", "property": "refractive index and optical absorption", "method": {"name": "r²SCAN+U by independent particles, moved to HSE06's gap, without excitons, local fields, phonons or spin–orbit coupling", "program": "dft", "known_error": "We have no test on magnets, and in our tests on 54 other crystals with direct gaps over 1.2 eV, it missed the refractive index measured below the gap by 3% on average."}, "notes": ["In a magnet one shift for all transitions is crude, and those within an ion's own shell, which colour many such crystals, are missing.", "The onsets share the error of HSE06's gap. In our tests on 44 magnetic insulators of 3d metals, HSE06 missed the measured gap, mostly an edge of absorption, by 0.7 eV on average, and was usually too wide.", "Coordinates of k are in the reciprocal axes of the conventional cell.", "The remaining notes are on the crystal's structure and ground state.", "In our tests on five chlorides and bromides, the gap in r²SCAN with a U was up to 1.5 eV too narrow. We have tested no fluoride, whose gap may be several eV too narrow.", "r²SCAN+U can choose the wrong magnetic order, or give one to a crystal that really has none."], "caution": "Some of these results are doubtful; see the notes after them.", "structure": {"cell": {"a": 3.149, "b": 4.748, "c": 14.194}, "sites": [["Fe", "2a", 0, 0.2107, 0], ["Fe", "2a", 0, 0.2315, 0.3489], ["Fe", "2a", 0, 0.2672, 0.6774], ["O", "2a", 0, 0.9485, 0.4466], ["F", "2a", 0, 0.5294, 0.2465], ["F", "2a", 0, 0.5412, 0.9166], ["F", "2a", 0, 0.569, 0.576], ["F", "2a", 0, 0.9491, 0.1093], ["F", "2a", 0, 0.9608, 0.7729]], "relaxed_in": "r²SCAN+U (U = 2.5 eV on Fe)", "starting_structure": "a calculated one from the Alexandria database"}, "values": {"refractive_index_at_long_wavelengths": 1.75, "electronic_permittivity": 3.07, "refractive_index_at_589_nm": 1.83, "refractive_index_at_589_nm_by_polarisation": {"along a": 1.97, "along b": 1.75, "along c": 1.76}, "birefringence_at_long_wavelengths": 0.134, "birefringence_at_589_nm": 0.22, "abbe_number": null, "onset_of_direct_absorption_at_1_per_μm_eV": 2.69, "onset_above_band_gap_eV": 1.46, "onset_of_direct_absorption_at_10_per_μm_eV": 2.79, "direct_absorption_at_589_nm_per_μm": 0.73, "efficiency_of_an_ideal_solar_cell_0.5_μm_thick_by_direct_absorption_percent": 7.1}, "ground_state": {"method": "r²SCAN+U", "program": "dft", "energy_above_hull_meV_per_atom": 23, "magnetic_order": "antiferromagnetic"}, "notes_on_the_results": {"notes": ["Every transition is moved up by 0.52 eV, which makes the least direct gap 1.23 eV, as in HSE06. That is also its band gap.", "The transition across r²SCAN+U's least direct gap, at the zone-boundary point k = (0.5, 0.5, 0), is forbidden or nearly so: its Kane energy 2|p|²/m is under 0.01 eV. No transition at that point up to 3.0 eV higher has a mean Kane energy of 1 eV.", "Direct absorption that is under 1 per μm, but can still matter in a thick piece, begins at the least direct gap of 1.23 eV.", "Some polarisation reaches 1 per μm at 2.09 eV, and each has done so by 2.69 eV. But they don't all reach it at once until 2.85 eV. By axis, it is first reached at 2.68 eV along a, 2.10 eV along b and 2.09 eV along c.", "Up to 8 eV, the mean ε₂, smoothed by 0.1 eV, has peaks of 0.97 at 2.8 eV, 1.7 at 3.5 eV, 1.4 at 3.9 eV and 1.6 at 6.4 eV.", "Light of 589 nm lies above the direct gap, so the index there is the real part of a complex one, which we haven't tested and which can change fast with the wavelength. The mean index rises by 0.1194 from 656 to 486 nm, for an Abbe number of 6.9, which doesn't count, since the crystal absorbs at or near those wavelengths.", "Sunlight (AM1.5G) offers 38.4 mA/cm² above the band gap of 1.23 eV, of which a film 500 nm thick on a mirror, with no reflection at its front, absorbs 8.5. With only the radiative loss of a perfect absorber with that gap, a film's efficiency would be 7.1%.", "The remaining notes are on the crystal's structure and ground state.", "Another structure of this formula, one from the Materials Project in space group C2/m, lies 9 meV per atom below the crystal.", "In rougher runs, whose k-points may differ, another magnetic order lies only 3.4 meV per Fe above the one that is given, and has a gap in r²SCAN+U that is about 0.4 eV wider."]}, "run_times": {"this_property": ["HSE06 single point with band energies (18 atoms, 30 k-points, bands at 6 k-points, spin-polarised): 61 s on 16 vCPUs (AMD EPYC).", "r²SCAN+U single point with independent-particle optics (18 atoms, 192 k-points, 96-point k-mesh for the optics, 168 bands, k·p interpolation between the k-points, spin-polarised): 82 s on 16 vCPUs (AMD EPYC).", "r²SCAN+U single point with independent-particle optics (18 atoms, 192 k-points, 1 k-point for the optics, 53 empty bands, spin-polarised): 96 s on 16 vCPUs (AMD EPYC).", "Together these used 64 vCPU-minutes."]}}